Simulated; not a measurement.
{"material": "monolayer MoSSe (Se side down) on Mo(110)", "family": "contacts to monolayer semiconductors", "design": {"channel": "Se-down-MoSSe", "contact": "Mo", "face": null}, "system": "monolayer MoSSe (Se side down) on Mo(110)", "channel": "MoSSe (Se side down)", "contact": "Mo", "contact_structure": "bcc", "contact_face": "(110)", "method": "One unstrained sheet on a slab of the contact, relaxed in r²SCAN+rVV10 by our DFT code, with 0.1 eV of Gaussian smearing, from a structure that the learned potential PET-MAD had chosen and relaxed. The free sheet's HSE06 band edges, with spin–orbit shifts from r²SCAN in VASP, are placed by the electrostatic potential at the sheet's innermost atoms. The values are the cells' weighted mean.", "check_against_measurements": {"summary": "Against published spectra of 18 monolayers on clean conductors (such as those of Bruix et al.), hole barriers were 0.20 eV off (root mean square, and 0.64 at worst), and the change from one channel to another 0.13 eV off, while three monolayer transistors' electron barriers (Xing et al. and Liu et al.) were 0.16 to 0.63 eV under the calculated ones. The change from one contact to another is much less sure: in those spectra it was 0.23 eV off, no better than predicting no change (0.20), and in devices, mostly of thicker flakes that were calculated as one sheet, it was 0.34 eV off against 0.42, a gain that rests on one laboratory's series, with only 5 of 14 large calculated changes measured at half their size or more. One more measured contact gave no result, as its relaxation didn't settle. A later comparison, with one spectrum each of MoSSe, WSSe, PtTe₂, phosphorene, arsenene and PbI₂ (such as that of Sakano et al.), was worse: their hole barriers were 0.38 eV off (0.73 for phosphorene), and a change of channel 0.41 eV, against 0.73 for predicting none. Beyond those, only the dichalcogenides of Mo and W, PtSe₂, InSe and GaSe were compared. The other properties, the metallic compounds and most of the other contacts weren't.", "properties": {"electron barrier": {"bar": "missed, with an error of 0.23 eV in a change of contact in spectra, against 0.20 for predicting no change, though it met the bar in devices and, over all the spectra, for a change of channel", "least_change_taken_as_resolved": "0.45 eV"}, "hole barrier": {"bar": "missed, with an error of 0.23 eV in a change of contact in spectra, against 0.20 for predicting no change, though it met the bar in devices and, over all the spectra, for a change of channel", "least_change_taken_as_resolved": "0.45 eV"}}, "failed": {"a barrier's change between two contacts, against spectra": "an error in a change of 0.23 eV, against a bar of 0.40 and 0.20 for predicting no change, though it beat that against devices"}}, "limits": "This is an ideal, clean and static contact to an undoped sheet, unlike a metal that is evaporated straight onto one. The free sheet's edges are moved rigidly, which leaves out the contact's screening of the gap and the mixing of their states. Barriers read from transistors can be far lower. Only pure Fe, Co and Ni have spin, and no charge density wave is looked for, though a contact's free top layer can relax into one. The sheet can shift one thin slab's work function by up to about 0.3 eV.", "notes": ["its edges are moved with the potential at its middle, so once carriers enter a band that lies on one side, the barriers can be off by about 0.3 eV"], "caution": "Some of these results are doubtful; see the notes after them.", "definitions": "The electron barrier is the sheet's conduction edge less the Fermi level, and the hole barrier the Fermi level less its valence edge. The spacing is between the two facing planes of atoms. The work of separation parts the two without letting either relax.", "free_sheet": {"structure": "Janus 2H", "lattice_A": [3.237, 3.237], "ionisation_energy_eV": 5.588, "electron_affinity_eV": 3.641}, "values": {"electron_barrier_eV": 0.867, "hole_barrier_eV": 1.081, "work_function_of_slab_underside_eV": 4.674, "vacuum_level_change_on_adding_sheet_eV": 0.498, "rigid_work_of_separation_J_per_m2": 1.591, "spacing_between_outer_planes_A": 2.494}, "cells": [{"contact_thickness": "4 planes", "contact_strains": [0.0296, -0.0192], "area_A2": 63.51, "weight": 0.5, "values": {"electron_barrier_eV": 0.883, "hole_barrier_eV": 1.064, "work_function_of_slab_underside_eV": 4.666, "vacuum_level_change_on_adding_sheet_eV": 0.521, "rigid_work_of_separation_J_per_m2": 1.609, "spacing_between_outer_planes_A": 2.491}, "largest_force_eV_per_A": 0.022, "structure_from_learned_potential": {"cell_A": [[3.237, 0.0, 0.0], [-1.618, 19.621, 0.0], [0.0, 0.0, 26.349]], "symbols": ["Mo", "S", "Se", "Mo", "S", "Se", "Mo", "S", "Se", "Mo", "S", "Se", "Mo", "S", "Se", "Mo", "S", "Se", "Mo", "S", "Se", "Mo", "Mo", "Mo", "Mo", "Mo", "Mo", "Mo", "Mo", "Mo", "Mo", "Mo", "Mo", "Mo", "Mo", "Mo", "Mo", "Mo", "Mo", "Mo", "Mo", "Mo", "Mo", "Mo", "Mo", "Mo", "Mo", "Mo", "Mo", "Mo", "Mo", "Mo", "Mo", "Mo", "Mo", "Mo", "Mo"], "positions_A": [[0.7, 8.095, 17.722], [0.782, 9.958, 19.244], [0.764, 9.97, 15.941], [2.423, 10.88, 17.72], [2.48, 12.732, 19.291], [2.494, 12.794, 16.059], [0.873, 13.692, 17.782], [0.851, 15.589, 19.278], [0.877, 15.549, 16.048], [2.462, 16.521, 17.738], [2.384, 18.39, 19.24], [2.409, 18.389, 15.936], [0.743, 19.31, 17.709], [0.665, 21.139, 19.295], [0.661, 21.236, 16.046], [2.266, 22.114, 17.798], [2.262, 23.967, 19.349], [2.244, 23.978, 16.099], [0.643, 24.896, 17.812], [0.684, 26.81, 19.275], [0.662, 26.724, 16.026], [1.807, 2.176, 13.581], [0.087, 0.004, 13.544], [1.775, 6.547, 13.571], [0.206, 4.361, 13.594], [1.466, 10.911, 13.544], [0.024, 8.717, 13.542], [1.41, 15.261, 13.576], [-0.225, 13.081, 13.58], [-0.104, 17.428, 13.54], [0.0, 2.18, 11.389], [1.618, 0.0, 11.389], [0.0, 6.54, 11.389], [1.618, 4.36, 11.389], [0.0, 10.901, 11.389], [1.618, 8.72, 11.389], [0.0, 15.261, 11.389], [1.618, 13.081, 11.389], [1.618, 17.441, 11.389], [1.618, 2.18, 9.137], [0.0, 0.0, 9.137], [1.618, 6.54, 9.137], [0.0, 4.36, 9.137], [1.618, 10.901, 9.137], [0.0, 8.72, 9.137], [1.618, 15.261, 9.137], [0.0, 13.081, 9.137], [0.0, 17.441, 9.137], [0.0, 2.18, 7.0], [1.618, 0.0, 7.0], [0.0, 6.54, 7.0], [1.618, 4.36, 7.0], [0.0, 10.901, 7.0], [1.618, 8.72, 7.0], [0.0, 15.261, 7.0], [1.618, 13.081, 7.0], [1.618, 17.441, 7.0]]}, "structure_after_dft": {"cell_A": [[3.237, 0.0, 0.0], [-1.618, 19.621, 0.0], [0.0, 0.0, 26.349]], "symbols": ["Mo", "S", "Se", "Mo", "S", "Se", "Mo", "S", "Se", "Mo", "S", "Se", "Mo", "S", "Se", "Mo", "S", "Se", "Mo", "S", "Se", "Mo", "Mo", "Mo", "Mo", "Mo", "Mo", "Mo", "Mo", "Mo", "Mo", "Mo", "Mo", "Mo", "Mo", "Mo", "Mo", "Mo", "Mo", "Mo", "Mo", "Mo", "Mo", "Mo", "Mo", "Mo", "Mo", "Mo", "Mo", "Mo", "Mo", "Mo", "Mo", "Mo", "Mo", "Mo", "Mo"], "positions_A": [[0.736, 8.092, 17.725], [0.818, 9.942, 19.255], [0.802, 9.989, 15.983], [2.456, 10.886, 17.755], [2.494, 12.726, 19.315], [2.504, 12.782, 16.082], [0.886, 13.682, 17.811], [0.861, 15.578, 19.29], [0.888, 15.537, 16.063], [2.474, 16.5, 17.758], [2.401, 18.375, 19.242], [2.436, 18.376, 15.965], [0.765, 19.304, 17.726], [0.696, 21.127, 19.303], [0.692, 21.216, 16.058], [2.298, 22.094, 17.813], [2.294, 23.961, 19.337], [2.28, 23.964, 16.108], [0.675, 24.894, 17.814], [0.723, 26.802, 19.262], [0.689, 26.734, 16.024], [1.794, 2.181, 13.566], [0.103, 0.006, 13.52], [1.738, 6.552, 13.552], [0.18, 4.367, 13.57], [1.461, 10.905, 13.543], [-0.019, 8.73, 13.52], [1.452, 15.273, 13.56], [-0.197, 13.084, 13.57], [-0.062, 17.447, 13.539], [0.0, 2.18, 11.375], [1.618, 0.0, 11.375], [0.0, 6.54, 11.375], [1.618, 4.36, 11.375], [0.0, 10.901, 11.375], [1.618, 8.72, 11.375], [0.0, 15.261, 11.375], [1.618, 13.081, 11.375], [1.618, 17.441, 11.375], [1.618, 2.18, 9.138], [0.0, 0.0, 9.138], [1.618, 6.54, 9.138], [0.0, 4.36, 9.138], [1.618, 10.901, 9.138], [0.0, 8.72, 9.138], [1.618, 15.261, 9.138], [0.0, 13.081, 9.138], [0.0, 17.441, 9.138], [0.0, 2.18, 7.014], [1.618, 0.0, 7.014], [0.0, 6.54, 7.014], [1.618, 4.36, 7.014], [0.0, 10.901, 7.014], [1.618, 8.72, 7.014], [0.0, 15.261, 7.014], [1.618, 13.081, 7.014], [1.618, 17.441, 7.014]]}}, {"contact_thickness": "5 planes", "contact_strains": [0.0296, -0.0192], "area_A2": 63.51, "weight": 0.5, "values": {"electron_barrier_eV": 0.85, "hole_barrier_eV": 1.097, "work_function_of_slab_underside_eV": 4.682, "vacuum_level_change_on_adding_sheet_eV": 0.475, "rigid_work_of_separation_J_per_m2": 1.572, "spacing_between_outer_planes_A": 2.498}, "largest_force_eV_per_A": 0.029, "structure_from_learned_potential": {"cell_A": [[3.237, 0.0, 0.0], [-1.618, 19.621, 0.0], [0.0, 0.0, 28.583]], "symbols": ["Mo", "S", "Se", "Mo", "S", "Se", "Mo", "S", "Se", "Mo", "S", "Se", "Mo", "S", "Se", "Mo", "S", "Se", "Mo", "S", "Se", "Mo", "Mo", "Mo", "Mo", "Mo", "Mo", "Mo", "Mo", "Mo", "Mo", "Mo", "Mo", "Mo", "Mo", "Mo", "Mo", "Mo", "Mo", "Mo", "Mo", "Mo", "Mo", "Mo", "Mo", "Mo", "Mo", "Mo", "Mo", "Mo", "Mo", "Mo", "Mo", "Mo", "Mo", "Mo", "Mo", "Mo", "Mo", "Mo", "Mo", "Mo", "Mo", "Mo", "Mo", "Mo"], "positions_A": [[0.85, 14.327, 19.979], [0.774, 16.199, 21.478], [0.799, 16.192, 18.177], [2.37, 17.118, 19.946], [2.289, 18.95, 21.529], [2.286, 19.043, 18.28], [0.654, 19.923, 20.031], [0.647, 21.776, 21.583], [0.63, 21.788, 18.334], [2.264, 22.705, 20.048], [2.305, 24.619, 21.511], [2.283, 24.535, 18.264], [0.702, 25.528, 19.96], [0.785, 27.389, 21.481], [0.767, 27.401, 18.176], [2.426, 28.311, 19.956], [2.483, 30.161, 21.529], [2.497, 30.225, 18.297], [0.877, 31.122, 20.021], [0.856, 33.016, 21.52], [0.882, 32.978, 18.288], [1.827, 2.181, 15.83], [0.191, -0.004, 15.817], [1.648, 6.536, 15.779], [0.161, 4.367, 15.808], [1.392, 10.901, 15.817], [-0.15, 8.73, 15.78], [1.511, 15.249, 15.778], [-0.21, 13.082, 15.814], [0.084, 17.444, 15.781], [0.0, 2.18, 13.624], [1.618, 0.0, 13.624], [0.0, 6.54, 13.624], [1.618, 4.36, 13.624], [0.0, 10.901, 13.624], [1.618, 8.72, 13.624], [0.0, 15.261, 13.624], [1.618, 13.081, 13.624], [1.618, 17.441, 13.624], [1.618, 2.18, 11.375], [0.0, 0.0, 11.375], [1.618, 6.54, 11.375], [0.0, 4.36, 11.375], [1.618, 10.901, 11.375], [0.0, 8.72, 11.375], [1.618, 15.261, 11.375], [0.0, 13.081, 11.375], [0.0, 17.441, 11.375], [0.0, 2.18, 9.138], [1.618, 0.0, 9.138], [0.0, 6.54, 9.138], [1.618, 4.36, 9.138], [0.0, 10.901, 9.138], [1.618, 8.72, 9.138], [0.0, 15.261, 9.138], [1.618, 13.081, 9.138], [1.618, 17.441, 9.138], [1.618, 2.18, 7.0], [0.0, 0.0, 7.0], [1.618, 6.54, 7.0], [0.0, 4.36, 7.0], [1.618, 10.901, 7.0], [0.0, 8.72, 7.0], [1.618, 15.261, 7.0], [0.0, 13.081, 7.0], [0.0, 17.441, 7.0]]}, "structure_after_dft": {"cell_A": [[3.237, 0.0, 0.0], [-1.618, 19.621, 0.0], [0.0, 0.0, 28.583]], "symbols": ["Mo", "S", "Se", "Mo", "S", "Se", "Mo", "S", "Se", "Mo", "S", "Se", "Mo", "S", "Se", "Mo", "S", "Se", "Mo", "S", "Se", "Mo", "Mo", "Mo", "Mo", "Mo", "Mo", "Mo", "Mo", "Mo", "Mo", "Mo", "Mo", "Mo", "Mo", "Mo", "Mo", "Mo", "Mo", "Mo", "Mo", "Mo", "Mo", "Mo", "Mo", "Mo", "Mo", "Mo", "Mo", "Mo", "Mo", "Mo", "Mo", "Mo", "Mo", "Mo", "Mo", "Mo", "Mo", "Mo", "Mo", "Mo", "Mo", "Mo", "Mo", "Mo"], "positions_A": [[0.864, 14.305, 19.993], [0.791, 16.186, 21.472], [0.827, 16.178, 18.199], [2.393, 17.112, 19.954], [2.318, 18.937, 21.529], [2.313, 19.023, 18.284], [0.683, 19.904, 20.039], [0.674, 21.77, 21.565], [0.659, 21.774, 18.338], [2.291, 22.706, 20.044], [2.337, 24.61, 21.497], [2.304, 24.543, 18.259], [0.732, 25.519, 19.96], [0.817, 27.373, 21.485], [0.801, 27.416, 18.213], [2.455, 28.317, 19.984], [2.498, 30.157, 21.544], [2.51, 30.21, 18.311], [0.89, 31.113, 20.041], [0.869, 33.006, 21.524], [0.895, 32.966, 18.298], [1.796, 2.187, 15.793], [0.172, -0.002, 15.791], [1.614, 6.547, 15.747], [0.126, 4.371, 15.779], [1.424, 10.903, 15.795], [-0.151, 8.723, 15.767], [1.542, 15.266, 15.768], [-0.169, 13.091, 15.784], [0.09, 17.447, 15.742], [0.0, 2.18, 13.61], [1.618, 0.0, 13.61], [0.0, 6.54, 13.61], [1.618, 4.36, 13.61], [0.0, 10.901, 13.61], [1.618, 8.72, 13.61], [0.0, 15.261, 13.61], [1.618, 13.081, 13.61], [1.618, 17.441, 13.61], [1.618, 2.18, 11.38], [0.0, 0.0, 11.38], [1.618, 6.54, 11.38], [0.0, 4.36, 11.38], [1.618, 10.901, 11.38], [0.0, 8.72, 11.38], [1.618, 15.261, 11.38], [0.0, 13.081, 11.38], [0.0, 17.441, 11.38], [0.0, 2.18, 9.147], [1.618, 0.0, 9.147], [0.0, 6.54, 9.147], [1.618, 4.36, 9.147], [0.0, 10.901, 9.147], [1.618, 8.72, 9.147], [0.0, 15.261, 9.147], [1.618, 13.081, 9.147], [1.618, 17.441, 9.147], [1.618, 2.18, 7.029], [0.0, 0.0, 7.029], [1.618, 6.54, 7.029], [0.0, 4.36, 7.029], [1.618, 10.901, 7.029], [0.0, 8.72, 7.029], [1.618, 15.261, 7.029], [0.0, 13.081, 7.029], [0.0, 17.441, 7.029]]}}], "notes_on_the_results": {"notes": ["the sheet is polar, so its ionisation energy and affinity are those of the side that faces the contact; on the free sheet's far side the vacuum level differs from that side's by +0.74 eV, in r²SCAN", "the sheet is chemically bound, by over 1 J/m², so mixed states may lie in its gap, and the barriers only say where the free sheet's edges would lie"]}, "run_times": ["starting structure from the learned potential PET-MAD, 2 runs (57 to 66 atoms): 33 to 35 s each on 16 vCPUs (Intel Xeon).", "r²SCAN+rVV10 relaxation in our DFT code, 2 runs (57 to 66 atoms): 386 to 1,510 s each on 16 vCPUs (AMD EPYC, Intel Xeon).", "r²SCAN+rVV10 single point in our DFT code, 2 runs (57 to 66 atoms): 255 to 357 s each on 16 vCPUs (Intel Xeon).", "r²SCAN+rVV10 single points on the whole and its two parts in our DFT code, 2 runs (57 to 66 atoms): 346 to 564 s each on 16 vCPUs (AMD EPYC, Intel Xeon)."]}